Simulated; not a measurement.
{"formula": "AlW2MoO8", "space_group": "P2/c", "property": "electric field gradients and quadrupole couplings", "method": {"name": "r²SCAN+U (U = 3 eV on W and 2.7 eV on Mo)", "program": "dft", "known_error": "In our tests on 74 crystals, none a known magnet or with a U, 83 quadrupole couplings lay typically 10% from the measured ones, but small ones can be far off, and in four salts with nearly degenerate d orbitals Fe's Mössbauer splittings were mostly 1.6 to 3 times too large."}, "notes": ["The gradients are for atoms at rest. Vzz is the tensor's principal value of largest size. A coupling is the size of eQVzz/h, for the isotope's tabulated quadrupole moment Q (Stone, IAEA, INDC(NDS)-0833, 2021). A site's number counts its element's sites in the structure's order.", "Spin–orbit coupling is left out, which can move the gradients at and beside W. In our tests it moved some heavy elements' by next to nothing, and Bi's in Bi₂Se₃ by over half.", "We haven't compared a gradient at W with measurement, so the known error doesn't cover it.", "The gradients are those of the magnetic state, whose order, uneven filling of the orbitals or slight distortion can give a site a gradient or an asymmetry that the structure's symmetry forbids. Where it makes a site's atoms differ, the largest is given. An NQR line leaves out the hyperfine field of that order, which would split it.", "The remaining notes are on the crystal's structure and ground state.", "The gap in r²SCAN+U may be too narrow, but a U on Mo or W can also open a gap in a crystal that is really a metal.", "The magnetic orders were compared without spin–orbit coupling, which is strong on W, and can change which is lowest.", "r²SCAN+U can choose the wrong magnetic order, or give one to a crystal that really has none."], "caution": "The crystal's structure or ground state is in some doubt; see the notes after the results.", "structure": {"cell": {"a": 5.115, "b": 5.579, "c": 10.339, "beta": 118.26}, "sites": [["Al", "2e", 0, 0.166, 0.25], ["W", "4g", 0.2576, 0.3404, 0.0026], ["Mo", "2f", 0.5, 0.8625, 0.25], ["O", "4g", 0.1916, 0.3867, 0.6066], ["O", "4g", 0.1984, 0.1351, 0.1392], ["O", "4g", 0.2546, 0.1167, 0.8688], ["O", "4g", 0.3023, 0.3773, 0.3807]], "relaxed_in": "r²SCAN+U (U = 3 eV on W and 2.7 eV on Mo)", "starting_structure": "a calculated one from the Alexandria database"}, "values": {"sites": {"Al": {"Vzz_1e21_V_per_m2": -2.15, "asymmetry": 0.6, "Vzz_axis": "towards a neighbouring O", "isotope": "27Al", "quadrupole_coupling_size_MHz": 7.62, "highest_NQR_line_MHz": 2.15}, "W": {"Vzz_1e21_V_per_m2": 5.33, "asymmetry": 0.51}, "Mo": {"Vzz_1e21_V_per_m2": 6.85, "asymmetry": 0.19, "isotope": "95Mo", "quadrupole_coupling_size_MHz": 3.64, "highest_NQR_line_MHz": 1.09}, "O1": {"Vzz_1e21_V_per_m2": -5.95, "asymmetry": 0.37, "isotope": "17O", "quadrupole_coupling_size_MHz": 3.68, "highest_NQR_line_MHz": 1.08}, "O2": {"Vzz_1e21_V_per_m2": -5.64, "asymmetry": 0.56, "isotope": "17O", "quadrupole_coupling_size_MHz": 3.49, "highest_NQR_line_MHz": 0.992}, "O3": {"Vzz_1e21_V_per_m2": -3.01, "asymmetry": 0.45, "isotope": "17O", "quadrupole_coupling_size_MHz": 1.87, "highest_NQR_line_MHz": 0.54}, "O4": {"Vzz_1e21_V_per_m2": -4.07, "asymmetry": 0.44, "isotope": "17O", "quadrupole_coupling_size_MHz": 2.52, "highest_NQR_line_MHz": 0.729}}}, "ground_state": {"method": "r²SCAN+U", "program": "dft", "energy_above_hull_meV_per_atom": 66, "magnetic_order": "antiferromagnetic"}, "notes_on_the_results": {"notes": ["By Löwdin's projections, Al's p orbital along the axis of Vzz holds 0.44 electrons, and the two across it 0.43 each on average. These counts move charge from anions to cations, so they compare only between sites with like neighbours, and to about 0.03 electron. In our tests an imbalance of under 0.2 electron followed the gradient poorly.", "The remaining notes are on the crystal's structure and ground state.", "The electrons with a U may settle in several states, and this is the lowest that a search found in this cell.", "A U works against bonds between atoms of Mo or W, and favours moments in their place. In this crystal, atoms of Mo or W have moments, and their polyhedra share edges or faces. Not all such neighbours really bond. But if these do, their moments, their couplings and the gap may be false, and a form with shorter bonds may be more stable. An oxide may also seem much more stable than it is: of 36 with such moments, the U lowered the energy above the hull in 28, and by over 100 meV per atom in 11."]}, "run_times": {"this_property": ["r²SCAN+U single point with electric field gradients (48 atoms, 84 k-points, spin-polarised): 49 s on 16 vCPUs (AMD EPYC).", "r²SCAN+U single point (48 atoms, 84 k-points, spin-polarised): 65 s on 16 vCPUs (AMD EPYC).", "Together these used 30 vCPU-minutes."]}}